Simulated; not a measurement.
{"formula": "Li3PaSn2Te6", "space_group": "C2/m", "property": "refractive index and optical absorption", "method": {"name": "r²SCAN+rVV10 by independent particles, moved to HSE06's gap, without excitons, local fields, phonons or spin–orbit coupling", "program": "dft", "known_error": "In our tests on 54 crystals with direct gaps over 1.2 eV, it missed the refractive index measured below the gap by 3% on average, while Abbe numbers were about a quarter too high, and absorption near the edge was often only half the measured."}, "notes": ["If p, d or f levels of Pa and Te form a band edge, spin–orbit coupling mixes them, which can brighten a weak or forbidden transition, though not one that parity forbids. r²SCAN+rVV10 misplaces the f levels of Pa, so the transitions from or to them are unreliable.", "The onsets share the error of HSE06's gap. In our three tests on gaps that end in an empty f level, HSE06 without spin–orbit coupling lay 0 to 1.1 eV above the measured optical gap.", "Coordinates of k are in the reciprocal axes of the conventional cell.", "The remaining notes are on the crystal's structure and ground state.", "Few compounds of Pa have been made, so a missing competing phase is likelier than usual.", "Without spin–orbit coupling, a narrow gap in r²SCAN+rVV10 of a compound of Sb, Te, Hg or Tl can be too wide as well as too narrow.", "With spin–orbit coupling a gap in r²SCAN+rVV10 is usually too narrow, so it needn't be nearer the real one than the gap without."], "caution": "Some of these results are doubtful; see the notes after them.", "values": {"refractive_index_at_long_wavelengths": 3.38, "electronic_permittivity": 11.4, "refractive_index_at_589_nm": 3.84, "refractive_index_at_589_nm_by_polarisation": {"perpendicular to the ab plane": 3.4, "along a": 4.03, "along b": 4.06}, "birefringence_at_long_wavelengths": 0.396, "birefringence_at_589_nm": 0.663, "abbe_number": null, "onset_of_direct_absorption_at_1_per_μm_eV": 1.5, "onset_above_band_gap_eV": 0.41, "onset_of_direct_absorption_at_10_per_μm_eV": 1.76, "direct_absorption_at_589_nm_per_μm": 14, "efficiency_of_an_ideal_solar_cell_0.5_μm_thick_by_direct_absorption_percent": 22.1}, "structure": {"cell": {"a": 7.675, "b": 13.314, "c": 7.292, "beta": 110.57}, "sites": [["Li", "2a", 0, 0, 0], ["Li", "4g", 0, 0.3303, 0], ["Pa", "2d", 0, 0.5, 0.5], ["Sn", "4h", 0, 0.1663, 0.5], ["Te", "4i", 0.2635, 0, 0.7523], ["Te", "8j", 0.2456, 0.34, 0.7569]], "relaxed_in": "r²SCAN+rVV10", "starting_structure": "a calculated one from the Alexandria database"}, "ground_state": {"method": "r²SCAN+rVV10", "program": "dft", "energy_above_hull_meV_per_atom": 15, "magnetic_order": "none"}, "notes_on_the_results": {"notes": ["Every transition is moved up by 0.57 eV, which makes the least direct gap 1.22 eV, as in HSE06. The band gap in HSE06 is 1.09 eV, and without phonons nothing is absorbed between the two.", "The transition across r²SCAN+rVV10's least direct gap, at the zone-boundary point k = (0, 1, 0), is forbidden or nearly so: its Kane energy 2|p|²/m is under 0.01 eV. The first transition at that point whose mean Kane energy is 1 eV or more lies 1.36 eV higher.", "The polarisations' onsets lie close together: their spread, from where one reaches 1 per μm to where all do, is 0.03 eV.", "Up to 8 eV, the mean ε₂, smoothed by 0.1 eV, has peaks of 17 at 3.0 eV and 18 at 4.3 eV.", "Light of 589 nm lies above the direct gap, so the index there is the real part of a complex one, which we haven't tested and which can change fast with the wavelength. The mean index rises by 0.2413 from 656 to 486 nm, for an Abbe number of 11.8, which doesn't count, since the crystal absorbs at or near those wavelengths.", "Sunlight (AM1.5G) offers 44.4 mA/cm² above the band gap of 1.09 eV, of which a film 500 nm thick on a mirror, with no reflection at its front, absorbs 30.5 by direct transitions. With only the radiative loss of a perfect absorber with that gap, a film's efficiency would be 22.1%.", "Spin–orbit coupling, which is left out, narrows the least direct gap by 0.15 eV, and may move the onsets by as much."]}, "run_times": {"this_property": ["HSE06 single point with band energies (12 atoms, 40 k-points, bands at 4 k-points): 2.9 min on 16 vCPUs (Intel Xeon).", "HSE06 single point (12 atoms, 40 k-points): 1.8 min on 16 vCPUs (Intel Xeon).", "r²SCAN+rVV10 single point with independent-particle optics (12 atoms, 96 k-points, 24-point k-mesh for the optics, 147 bands, k·p interpolation between the k-points): 37 s on 16 vCPUs (Intel Xeon).", "r²SCAN+rVV10 single point with independent-particle optics (12 atoms, 96 k-points, 1 k-point for the optics, 32 empty bands): 44 s on 16 vCPUs (Intel Xeon).", "Together these used 96 vCPU-minutes."]}}